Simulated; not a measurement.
{"formula": "Cs2PdCl4", "space_group": "P4/mmm", "property": "spin–orbit splittings at the band edges", "method": {"name": "r²SCAN with spin–orbit coupling", "program": "dft", "known_error": "In our tests on 11 semiconductors with no atom heavier than tellurium, r²SCAN's split-off energies were typically 5% under the measured ones (in Carrier and Wei, arXiv:cond-mat/0403409), while its gaps are usually too narrow, and its spin splittings have had only one test against measurement (Sakano et al., arXiv:1205.3005)."}, "notes": ["The bands, and so the gap, were made self-consistent with spin–orbit coupling, with no atom moved.", "The crystal has an inversion, which with time reversal keeps every level twofold, so no band's spins are split.", "The remaining notes are on the crystal's structure and ground state.", "In our tests on compounds of Rh, Ir, Pd, Pt or Au with oxygen or a halogen, the gap in r²SCAN+rVV10 was typically 30 to 50% narrower than HSE06's, which may itself be too wide."], "values": {"r²SCAN_gap_without_the_coupling_eV": 1.99, "r²SCAN_gap_with_the_coupling_eV": 1.89, "valence_top_at": "M", "conduction_bottom_at": "M", "valence_spin_splitting_meV": 0, "valence_spin_splitting_coefficient_α_eV_Å": 0, "conduction_spin_splitting_meV": 0, "conduction_spin_splitting_coefficient_α_eV_Å": 0}, "structure": {"cell": {"a": 7.396, "c": 4.604}, "sites": [["Cs", "2e", 0, 0.5, 0.5], ["Pd", "1a", 0, 0, 0], ["Cl", "4j", 0.2218, 0.2218, 0]], "relaxed_in": "r²SCAN+rVV10", "starting_structure": "a measured one from the Crystallography Open Database"}, "ground_state": {"method": "r²SCAN+rVV10", "program": "dft", "energy_above_hull_meV_per_atom": 8, "magnetic_order": "none"}, "notes_on_the_results": {"notes": ["Without the coupling, the valence edge at M has three levels within 135 meV. With it, the second pair of levels there lies 118 meV lower than the first, and the third 305 meV lower. The closest fit to one threefold level has a split-off energy of 219 meV. That doesn't count as a value, since the fit misses one of the levels by 26 meV.", "Without the coupling, the conduction edge isn't a threefold level that lies clear of the other bands, so it gets no split-off energy."]}, "run_times": {"this_property": ["r²SCAN single point, 2 runs (7 atoms): 7 s (45 k-points) and 10 s (144 k-points) on 4 vCPUs (AMD EPYC).", "r²SCAN single point with band energies, 2 runs (7 atoms, 45 k-points): 7 s (bands at 3 k-points) and 10 s (bands at 33 k-points) on 4 vCPUs (AMD EPYC).", "r²SCAN+SOC single point with band energies (7 atoms, 45 k-points, with a search for the band edges over many further k-points): 10 s on 16 vCPUs (AMD EPYC).", "Together these used 4.9 vCPU-minutes."]}}